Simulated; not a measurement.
{"material": "amorphous Ti₅₁Ba₃₀Ge₁₁Si₈ oxide", "family": "optical oxide films and glasses", "design": {"base": "Ti", "second": "Si", "second_percent": 8, "third": "Ba", "third_percent": 30, "fourth": "Ge", "fourth_percent": 11}, "nominal_atomic_percent": {"Ba": 11.11, "Ge": 4.07, "O": 62.96, "Si": 2.96, "Ti": 18.89}, "method": "One cell of this glass, which learned potentials quenched from the melt and DFT then relaxed. One cell's values scatter about the glass's. Springs kept the hot anions from pairing. So fast a quench leaves more disorder than a real glass has, and the composition may really crystallise or unmix. VASP then calculated the cells in r²SCAN+rVV10 at one k-point, without spin. A cell counts as relaxed if no force is over 0.15 eV/Å. A learned potential proposes how the ions follow a strain or a field, and directions in which it slides are pinned. That can leave one cell's modulus a fifth too high. The moduli are Voigt's averages, an upper bound. Neighbours are counted within 1.32 times the cation's usual distance to its three nearest anions, and their means are over the cations. The mean bond length averages each kind of bond's median. The formation energy is from the elements' crystals and molecules, whose runs had their own cutoff and k-meshes, with no correction. The electrons' responses are plain r²SCAN's. The spectrum is of independent electrons on a finer mesh, with the empty bands raised by HSE06's shift. Tauc's line is fitted where α is 30,000 to 200,000 per cm, and no gap is given where it ends well below the cells' lowest transitions. The index is at 633 nm, from ε∞ in a finite field, with that spectrum's dispersion.", "check_against_measurements": {"summary": "Against measurements on dense films and bulk glasses of oxides and oxynitrides, this method's mean error, and its root-mean-square error in a change, were: density 1% low and 5% (45 cases); Young's modulus 18% low and 21% (29 cases); index 1% high and 3% (34 cases); dielectric constant κ 3% low and 37% (76 cases); Tauc gap 13% low and 23% (31 cases, and 1 with no value). Over amorphous materials of all sorts, they were 1% high and 2% for 50 bond lengths, and 1% high and 13% for 53 coordination numbers. No formation energy or thermal conductivity was compared.", "properties": {"density": {"bar": "met", "least_change_taken_as_resolved": "12%"}, "Young's modulus": {"bar": "missed, with an error in a change of 21% (23% among films), against a bar of 11% and 64% for predicting no change", "least_change_taken_as_resolved": "26%"}, "refractive index": {"bar": "missed, with an error in a change of 4.1% among films, against a bar of 3.5% and 19% for predicting no change", "least_change_taken_as_resolved": "7%"}, "dielectric constant κ": {"bar": "missed, with an error in a change of 37% (45% among films), against a bar of 15% and 90% for predicting no change", "least_change_taken_as_resolved": "57%"}, "Tauc gap": {"bar": "missed, with an error in a change of 23%, against a bar of 9% and 39% for predicting no change", "least_change_taken_as_resolved": "26%"}, "mean bond length": {"bar": "missed, with an error in a change of 2.7% among films, against a bar of 2% and 22% for predicting no change", "least_change_taken_as_resolved": "4%"}, "mean coordination number": {"bar": "missed, with an error in a change of 13% (15% among films), against a bar of 10% and 69% for predicting no change", "least_change_taken_as_resolved": "17%"}}}, "atoms_in_the_cell": {"Ba": 11, "Ge": 4, "O": 63, "Si": 3, "Ti": 19}, "density_g_per_cm3": 4.18, "youngs_modulus_gpa": 60.463, "mean_coordination": 5.676, "mean_bond_length_angstrom": 2.246, "formation_energy_ev_per_atom": -3.158, "static_dielectric_constant": 15.276, "refractive_index": 1.95, "tauc_gap_ev": 4.592, "bulk_modulus_gpa": 58.947, "shear_modulus_gpa": 22.747, "electronic_dielectric_constant": 3.657, "hse06_gap_between_levels_at_gamma_ev": 4.421, "failures": [], "structure_from_the_learned_potential": {"cubic_cell_side_angstrom": 11.456, "positions_angstrom": {"Ba": [[10.341, 1.01, 5.08], [8.656, 7.721, 10.964], [8.9, 4.542, 3.97], [4.31, 5.863, 2.39], [1.225, 8.12, 1.356], [8.956, 2.988, 11.219], [3.611, 8.239, 6.422], [4.326, 10.592, 2.552], [6.301, 1.836, 6.583], [3.515, 4.062, 9.344], [1.49, 4.896, 5.728]], "Ge": [[7.278, 7.648, 7.35], [0.151, 1.681, 8.566], [0.68, 0.464, 1.658], [7.281, 10.365, 4.685]], "O": [[0.592, 0.53, 7.26], [10.483, 9.765, 0.589], [1.744, 10.577, 2.08], [2.488, 9.094, 4.116], [8.819, 2.629, 6.257], [3.861, 8.732, 0.751], [8.724, 8.045, 6.336], [11.36, 9.834, 5.568], [7.281, 5.249, 10.648], [1.519, 7.852, 10.281], [10.783, 6.98, 8.608], [6.931, 0.475, 8.802], [8.018, 2.781, 2.416], [10.958, 0.008, 2.896], [11.041, 7.166, 5.745], [1.547, 9.165, 7.637], [5.135, 1.763, 2.412], [1.701, 1.876, 9.365], [2.471, 10.931, 10.266], [3.29, 0.304, 7.837], [6.495, 4.478, 6.908], [1.583, 0.285, 4.821], [11.318, 0.777, 0.18], [4.133, 1.523, 10.07], [7.079, 8.925, 8.513], [6.819, 1.585, 0.244], [11.137, 8.87, 3.25], [6.867, 0.432, 3.913], [5.992, 7.615, 10.759], [8.785, 10.365, 9.985], [8.167, 6.364, 8.142], [6.677, 6.793, 1.761], [2.451, 2.709, 6.612], [3.923, 5.911, 5.255], [10.715, 6.413, 0.418], [6.197, 2.977, 9.215], [0.099, 10.113, 9.382], [5.466, 5.722, 9.023], [6.29, 9.077, 3.957], [9.093, 7.131, 3.736], [1.562, 5.297, 1.851], [1.06, 4.893, 10.23], [0.055, 3.435, 4.029], [5.873, 7.2, 6.519], [2.88, 3.652, 3.498], [9.922, 4.935, 6.499], [11.147, 3.081, 7.62], [8.967, 10.021, 4.23], [4.115, 1.154, 5.067], [6.674, 6.104, 4.227], [2.111, 6.115, 7.974], [9.64, 10.575, 7.456], [7.128, 10.673, 6.39], [5.519, 10.728, 10.938], [10.233, 1.191, 9.465], [4.59, 5.348, 11.441], [8.813, 3.818, 8.698], [3.816, 8.868, 9.188], [8.448, 0.116, 1.726], [11.1, 3.619, 1.285], [5.492, 3.65, 4.575], [8.286, 8.86, 1.907], [1.671, 1.84, 2.022]], "Si": [[5.804, 5.986, 10.621], [9.578, 3.552, 7.32], [2.914, 0.738, 9.372]], "Ti": [[4.322, 2.548, 3.831], [5.933, 0.985, 10.287], [9.482, 10.192, 2.149], [10.438, 10.917, 10.552], [7.077, 1.375, 2.185], [10.092, 8.346, 4.656], [1.143, 3.473, 2.655], [7.965, 10.519, 8.288], [2.617, 1.054, 6.21], [4.812, 9.026, 10.76], [9.86, 6.665, 7.106], [1.098, 10.148, 3.991], [6.954, 4.519, 8.716], [5.636, 5.464, 5.533], [0.345, 5.066, 0.498], [2.045, 9.35, 9.37], [11.412, 10.221, 7.367], [0.971, 6.44, 9.234], [7.353, 7.646, 3.065]]}}, "structure_relaxed_by_dft": {"cubic_cell_side_angstrom": 11.474, "positions_angstrom": {"Ba": [[10.348, 1.012, 5.088], [8.676, 7.747, 10.978], [8.924, 4.546, 3.979], [4.371, 5.788, 2.41], [1.241, 8.14, 1.357], [8.977, 2.953, 11.234], [3.626, 8.234, 6.458], [4.329, 10.611, 2.551], [6.3, 1.833, 6.596], [3.524, 4.068, 9.391], [1.486, 4.911, 5.733]], "Ge": [[7.304, 7.671, 7.364], [0.15, 1.679, 8.574], [0.677, 0.464, 1.662], [7.305, 10.384, 4.692]], "O": [[0.598, 0.51, 7.279], [10.5, 9.784, 0.593], [1.745, 10.593, 2.1], [2.506, 9.139, 4.156], [8.823, 2.637, 6.259], [3.866, 8.772, 0.725], [8.763, 8.078, 6.358], [11.369, 9.859, 5.579], [7.298, 5.268, 10.655], [1.523, 7.852, 10.292], [10.797, 6.986, 8.634], [6.95, 0.492, 8.811], [8.014, 2.79, 2.421], [10.961, 0.007, 2.894], [11.074, 7.181, 5.76], [1.556, 9.198, 7.642], [5.132, 1.764, 2.429], [1.7, 1.891, 9.376], [2.45, 10.952, 10.26], [3.308, 0.33, 7.846], [6.513, 4.478, 6.919], [1.558, 0.305, 4.824], [11.345, 0.766, 0.168], [4.135, 1.532, 10.086], [7.102, 8.942, 8.539], [6.814, 1.596, 0.248], [11.166, 8.884, 3.263], [6.889, 0.446, 3.93], [6.006, 7.637, 10.771], [8.789, 10.384, 10.006], [8.19, 6.372, 8.146], [6.712, 6.79, 1.758], [2.427, 2.708, 6.603], [3.939, 5.914, 5.277], [10.745, 6.442, 0.447], [6.212, 2.979, 9.234], [0.076, 10.096, 9.391], [5.483, 5.731, 9.036], [6.315, 9.094, 3.957], [9.106, 7.148, 3.765], [1.568, 5.298, 1.857], [1.066, 4.901, 10.259], [0.045, 3.447, 4.032], [5.905, 7.211, 6.517], [2.869, 3.658, 3.518], [9.943, 4.947, 6.508], [11.156, 3.073, 7.617], [8.998, 10.046, 4.234], [4.109, 1.139, 5.074], [6.682, 6.099, 4.223], [2.115, 6.124, 7.988], [9.649, 10.621, 7.471], [7.134, 10.676, 6.403], [5.529, 10.763, 10.928], [10.246, 1.18, 9.472], [4.608, 5.36, 11.458], [8.828, 3.822, 8.709], [3.818, 8.876, 9.202], [8.445, 0.111, 1.725], [11.113, 3.622, 1.283], [5.474, 3.652, 4.587], [8.311, 8.865, 1.917], [1.673, 1.844, 2.028]], "Si": [[5.823, 6.008, 10.637], [9.59, 3.559, 7.323], [2.912, 0.749, 9.384]], "Ti": [[4.307, 2.541, 3.85], [5.943, 1.004, 10.291], [9.495, 10.213, 2.153], [10.448, 10.926, 10.566], [7.074, 1.379, 2.188], [10.119, 8.368, 4.676], [1.141, 3.478, 2.659], [7.979, 10.547, 8.302], [2.605, 1.05, 6.214], [4.829, 9.055, 10.758], [9.887, 6.682, 7.12], [1.1, 10.171, 4.01], [6.971, 4.527, 8.735], [5.657, 5.473, 5.549], [0.34, 5.076, 0.509], [2.043, 9.358, 9.379], [11.42, 10.23, 7.382], [0.972, 6.44, 9.255], [7.377, 7.654, 3.067]]}}, "run_times": ["melt and quench on the learned potential PET-MAD-S 1.6 (with VASP's single points, to correct its pressure), 6 runs (97 to 100 atoms): 4,917 to 11,670 s each on 4 vCPUs (AMD EPYC, Intel Xeon).", "r²SCAN+rVV10 relaxation in VASP, 6 runs (97 to 100 atoms): 699 to 1,421 s each on 16 vCPUs (AMD EPYC, Intel Xeon).", "r²SCAN response to a field in VASP, 4 runs (100 atoms): 1,286 to 3,717 s each on 16 vCPUs (AMD EPYC, Intel Xeon).", "r²SCAN+rVV10 force constants in VASP, 4 runs (100 atoms): 1,467 to 2,074 s each on 16 vCPUs (AMD EPYC, Intel Xeon).", "r²SCAN+rVV10 elastic constants in VASP, 6 runs (97 to 100 atoms): 2,414 to 5,801 s each on 16 vCPUs (AMD EPYC, Intel Xeon).", "HSE06 levels in VASP, 4 runs (100 atoms): 309 to 628 s each on 16 vCPUs (AMD EPYC, Intel Xeon).", "r²SCAN optical spectrum in VASP, 4 runs (100 atoms): 892 to 1,486 s each on 16 vCPUs (AMD EPYC, Intel Xeon)."]}